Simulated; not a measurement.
{"formula": "LaYNi2Si2", "space_group": "P-3m1", "property": "optical response and colour of a metal", "method": {"name": "r²SCAN", "program": "dft", "known_error": "In our tests on 21 metals, its reflectance near 633 nm missed the measured one by 4 percentage points in the median, but by 19 to 28 in copper, TiN and AuAl₂, and in an earlier test by 38 in VN."}, "notes": ["The spectrum is that of independent particles, without local fields or spin–orbit coupling. The free electrons' damping isn't calculated, but taken as 0.1 eV. The transitions between bands are smeared by 0.1 eV, and their lifetimes, which would smooth peaks and dips, are left out.", "A reflectance is a flat surface's at normal incidence, and the colour is that of its mirror reflection in daylight. They and ε are means over polarisations. The film is free-standing and has that mean ε, and the sunlight is AM1.5G. The sphere is far smaller than the wavelength, and a value for a range is a mean over photon energy.", "r²SCAN misplaces the f levels of La, so the transitions from or to them are unreliable.", "The lowest plasmon is taken as the first energy at which ε₁ rises through zero with an ε₂ under 2, or under 5 if that zero is sharp. The strongest peak of energy loss can lie far higher. Over 8 eV ε₁ often grazes zero, so the plasmon can be many eV wide, and another zero could have counted. Its energy hasn't been tested against measurement."], "values": {"unscreened_plasma_energy_of_free_electrons_eV": 4.46, "least_unscreened_plasma_energy_over_polarisations_eV": 2.81, "polarisation_of_plasmon_and_onset": "across c", "lowest_plasmon_eV": 14.39, "interband_onset_eV": null, "reflectance_percent": {"450 nm": 41, "550 nm": 48, "633 nm": 59, "650 nm": 61}, "permittivity_at_633_nm": {"ε1": -5.4, "ε2": 11}, "interband_ε2": {"0.5 eV": 47, "0.75 eV": 56, "1 eV": 37, "1.25 eV": 20, "1.5 eV": 16, "2 eV": 10, "3 eV": 7.8, "5 eV": 7.1}, "plasmonic_quality_−ε1/ε2_at_633_nm": 0.51, "colour_CIELAB": {"L*": 76, "a*": 4, "b*": 10, "C*": 11}, "sunlight_absorbed_by_an_opaque_piece_percent": 39, "daylight_through_a_10_nm_film_percent": 41, "width_of_hyperbolic_range_eV": 0.0, "absorption_of_a_small_sphere_in_water_um2_per_um3": {"400 to 700 nm": 28, "700 to 1350 nm": 5.0}, "mean_interband_ε2_from_800_to_2500_nm": 36}, "structure": {"cell": {"a": 3.99, "c": 8.398}, "sites": [["La", "1a", 0, 0, 0], ["Y", "1b", 0, 0, 0.5], ["Ni", "2d", "1/3", "2/3", 0.264], ["Si", "2d", "1/3", "2/3", 0.7365]], "relaxed_in": "r²SCAN", "starting_structure": "a calculated one from the Alexandria database"}, "ground_state": {"method": "r²SCAN", "program": "dft", "energy_above_hull_meV_per_atom": 27, "magnetic_order": "none"}, "notes_on_the_results": {"notes": ["The free electrons' plasma energy is 4.46 eV (5.1 across c and 2.8 along c). The plasmon is given for light polarised across c, where the crystal conducts best. That polarisation's ε₁ first rises through zero at 3.62 eV, but with an ε₂ of 6.1 that is too damped to count as a plasmon. The lowest zero that is sharp, or has little loss, is the plasmon at 14.39 eV.", "Up to 8 eV, the mean ε₂ of the transitions between bands has local peaks of 56 at 0.7 eV and 7.7 at 5.4 eV. For light polarised across c, the ε₂ of the transitions between bands is already over 1 at 0.3 eV, the lowest energy that is looked at, so no onset is given. A clear window, in which it stays under 1 just above the plasmon, is looked for only where the plasmon lies under 5 eV.", "At 633 nm, depending on the polarisation, it reflects 62% across c and 54% along c, a contrast of 8 points.", "Between 0.5 and 5 eV, a small sphere of it in water absorbs with its most prominent peak at 3.96 eV, where its cross-section for each volume is 47 μm² per μm³ and ε is 0.32 + 5.8i for the polarisation that absorbs most. The sphere's plasmon needs ε₁ near −3.5 and a small ε₂.", "From 2.75 eV to 3.61 eV, ε₁ is negative for one polarisation and positive for another, and that is the widest of several such stretches. But to count as hyperbolic it has to be larger in size than ε₂ in both, and no such range is 0.05 eV wide. Within that stretch it comes nearest at 2.88 eV, where ε is −1.1 + 8.0i across c and 0.98 + 7.7i along c."]}, "run_times": {"this_property": ["r²SCAN single point with independent-particle optics (6 atoms, 576 k-points, 96 bands, k·p interpolation between the k-points): 57 s on 4 vCPUs (AMD EPYC)."]}}